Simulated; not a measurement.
{"material": "amorphous SiO₂/largely crystalline HfO₂ with an oxide layer of 75% Sc and 25% Al", "family": "dipole layers between amorphous silica and largely crystalline hafnia", "design": {"dopant": "Sc", "codopant": "Al", "share": 25}, "added_cations_1e14_per_cm2": {"Al": 1.81, "Sc": 5.44}, "method": "Learned potentials made this structure. NEP89 quenched the two films, and PET-MAD relaxed them, and then, with every mass set to 25 u, melted the middle of the stack at 5000 K, held it at 3200 K for 4.5 ps, cooled it to 1400 K in 9 ps and then to 100 K, and relaxed it. r²SCAN in our DFT code at 500 eV (PAW, Γ point, dipole correction) then relaxed it for up to 12 steps, towards 0.12 eV/Å. Atoms tagged 0 stayed where the potentials put them, and those tagged 2 moved as one body. The undoped stacks' and crystalline oxides' values were calculated beforehand in our DFT code, with the same PAW files. A threshold shift is the vacuum step of a blank, which is the same stack with a layer of HfO₂, less this stack's.", "check_against_measurements": {"summary": "This method missed its check against measured shifts twice. At first, against the stack with no layer, only three of La, Al, Y, Mg and Sc had the right sign, where four were asked. The blank was brought in after that, and Ti, Ta, Sr and three lanthanides were tried, the last with Y standing in for them in the melt. Differences between layers were then 0.32 V off (root mean square), where 0.25 was allowed and predicting no change gives 0.44. Against the blank, ten of the 11 shifts were too negative, and two of the three measured as positive weren't reproduced. The most negative shift was about twice the largest reported for it, and for the four new elements with negative measured shifts, differences were no better than predicting none. So the check supports a large change's direction, and not its size. Most measured doses are unknown, and two values are inferred from abstracts. The other elements, and the gap, thickness and energy, are unchecked.", "properties": {"threshold shift": {"bar": "missed, with differences between layers 0.32 V off, where 0.25 was allowed and predicting no change gives 0.44, and two of three measured positive shifts not reproduced", "least_change_taken_as_resolved": "0.75 V"}}}, "limits": "There is no silicon channel, gate metal or fixed charge, and the layer was put at the interface by hand. The potentials have no explicit long-range electrostatics. PET-MAD's energies favour large dipoles more than r²SCAN's do, so it probably exaggerates differences between layers. The slab's free faces can set its gap. The melt's height is fixed by an assumed volume for each oxide, which the added thickness mostly repeats.", "zero_of_the_shifts": "The blank only adds HfO₂ to HfO₂, which should shift nothing, yet its vacuum step lies 0.26 ± 0.05 V from that of the stack with no layer, for an unknown cause. So the zero of these shifts is unsure by about that much, and those from the blank were mostly more negative than the measured ones. This layer's mean shift is negative from the blank and positive from the stack with no layer, so the calculation doesn't show which way it moves a threshold.", "cells": 127, "threshold_shift_V": {"mean": -0.063, "standard_error": 0.067}, "added_thickness_angstrom": {"mean": 2.084, "standard_error": 0.022}, "slab_gap_r2SCAN_plus_HSE06_opening_eV": {"mean": 5.081, "standard_error": 0.045}, "energy_per_cation_from_crystalline_oxide_eV": {"mean": 0.279, "standard_error": 0.033}, "single_cells_shifts_V": [1.61, -0.09, -1.05, -0.24, -0.39, 1.07, 0.29, 0.71, 0.62, 0.05, -0.32, 0.74, 0.5, -1.46, 0.54, 0.26, -0.8, -0.31, 1.22, -1.35, 0.49, -0.55, -0.51, 0.76, 1.01, -0.5, -0.69, -0.16, -0.19, 1.71, 0.85, 0.43, -0.1, 0.33, 0.15, -0.09, -0.39, -1.0, -0.86, 0.26, -0.07, 0.41, -0.67, -0.32, -0.69, -0.16, -0.2, 1.26, -0.73, -0.18, 0.26, -0.0, -0.93, 0.32, 0.11, 1.04, -1.12, 0.42, 0.29, -0.73, 1.06, -0.78, -1.85, 0.01, -0.52, -0.15, 0.15, 0.07, -0.27, 0.31, -0.83, 0.05, 0.56, -0.49, 0.4, -0.81, 0.66, -0.49, 0.81, 0.22, -0.3, -0.07, -0.8, -1.29, 0.31, -0.41, -0.53, -0.8, -0.33, -0.47, -0.43, -1.57, 2.66, -2.44, 0.11, 0.13, -0.06, 0.88, -0.87, -0.93, 0.25, -0.23, 0.97, -0.87, 0.04, -0.12, 0.04, 0.08, 0.64, -0.38, 0.91, -1.31, -0.03, -1.53, 0.73, -0.18, 1.31, -0.01, -0.51, 0.33, 0.19, 0.12, 0.38, -0.22, 0.33, 0.11, -0.76], "report": "Means over 127 cells, each ± its standard error. Learned potentials melted, quenched and relaxed them, and r²SCAN relaxed their middles further.\nLeft out: 1 because the gap was under 0.2 eV.\nThreshold shift from the blank: −0.06 ± 0.07 V. Single cells scatter by 0.75 V, with quartiles of −0.51, −0.07 and +0.33 V.\nThat is a dipole of −0.02 ± 0.02 D for each added cation, counted positive where the hafnia's side is positive.\nFrom the stack with no layer, the shift would be +0.20 ± 0.07 V. The check against measurements didn't settle which zero is better. The two zeros give opposite signs here.\nFormal ionic charges on the same atoms, with no electronic screening, would give +0.14 ± 0.30 V from the blank.\nIn 4 of the cells, HSE06 at fixed atoms moves the shift by −0.01 ± 0.02 V. That isn't included.\nMeasured with Al alone, in other stacks: +40 mV for each 10¹⁴/cm² (Suarez-Segovia et al., IEEE Electron Device Letters), and +0.12 V for 0.56 nm of its oxide (Zheng et al., IEEE Transactions on Electron Devices, 2022).\nMeasured with Sc alone, in other stacks: −0.05 V for a whole film of its oxide, with fixed charge taken out (Adachi et al., ECS Transactions 11(4), 157, 2007).\nAl: effective coordination number 4.1, with Al–O bonds of 1.78 Å. Of its oxygens, 43% also bind Si and 52% Hf. Its depths have a standard deviation of 1.5 Å.\nSc: effective coordination number 4.7, with Sc–O bonds of 2.07 Å. Of its oxygens, 41% also bind Si and 61% Hf. Its depths have a standard deviation of 1.9 Å.\nAgainst the stack with no layer, Si–O–Si bridges change by −2.5 ± 0.2 a cell, and oxygens on just one Si by +5.2 ± 0.4. Against the blank, whose HfO₂ itself opens about two bridges, they change by −0.5 ± 0.2 and +1.1 ± 0.4.\nThickness added to the stack with no layer: +2.08 ± 0.02 Å. The melt was held 2.11 Å taller, by an assumed 29.1 Å³ for each added cation with its oxygen, so this thickness mostly repeats an input.\nGap of the whole slab: 5.08 ± 0.04 eV, against 5.09 in the blank. It is r²SCAN's mean of 3.95 eV, plus the 1.13 eV that HSE06 adds in 4 of the cells.\nIn r²SCAN the highest filled state lies 95% on O, with 26% in the two unmelted outer layers. In r²SCAN the lowest empty state lies 39% on Hf, 37% on O, 22% on Sc, with 49% in the two unmelted outer layers. A state's shares are as our DFT code divides it among the atoms, and another division would give other shares.\nEnergy to take in a cation from Al₂O₃ (space group 167, relaxed in r²SCAN in VASP) and Sc₂O₃ (space group 206, relaxed in r²SCAN in VASP): +0.28 ± 0.03 eV. It includes what the fast quench leaves in the glass.\nr²SCAN's root mean square force on the melted atoms was 0.17 eV/Å before it relaxed them. The largest force left in a cell has a median of 0.10 eV/Å, and is at most 1.30.", "run_times": ["melt and quench of 2 cells with the learned potential PET-MAD, 64 runs (164 atoms): 2,057 to 5,938 s each on 4 vCPUs (AMD EPYC, Intel Xeon).", "r²SCAN relaxation in our DFT code, 128 runs (164 atoms): 103 to 852 s each on 16 vCPUs (AMD EPYC, Intel Xeon).", "HSE06 single point in our DFT code, 4 runs (164 atoms): 403 to 654 s each on 16 vCPUs (AMD EPYC)."]}